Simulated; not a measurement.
{"series": "The cleavage of hcp Ru", "what_changes": "the plane", "about": "These values are gathered from the members' own records, and the series may have further members that aren't given here. A pair of members is compared in the methods that have both. The methods disagree on it if two put it in opposite orders, each by more than any stated margin, and it's otherwise too close to tell if one is within that margin. Signs are counted likewise. A percentage is null where the mean size is within the margin. Agreement between methods doesn't show that they're right.", "quantities": [{"quantity": "the lowest relaxed work of separation, in J/m²", "methods_and_checks": ["The work of separation is the energy to part the crystal at a cut, per unit area, and so is the sum of the two new faces' energies. The rigid one moves the two sides apart with no atom relaxed, and the traction is its slope with the opening. r²SCAN relaxed a member in VASP 6.6.1 (a patched build), and any other functional is a single point on its structures, strained to its own lattice but for HSE06 and r²SCAN+rVV10. The main method missed its check against published measurements, most of them taken from abstracts or at second hand: Griffith's toughness was off by 64% (1.3 MPa√m) at the median of 12 measured planes of metallic crystals, and too low in 9, as plastic flow adds to the real one, and the order was right in 60% of the pairs whose measurements differ by over 30%. The plane of lowest toughness was one that is seen to cleave most readily in 36 of 47 crystals."], "members": [{"member": "(0 0 0 1)", "r2SCAN": 5.7, "PBEsol": 6.09, "RPBE": 4.84, "r2SCAN+rVV10": 6.5}, {"member": "(1 0 -1 0)", "note": "From either of two starts, a single point for PBEsol's value kept under half the moments of the state that it repeats, so it may be another magnetic state's. From either of two starts, a single point for RPBE's value kept under half the moments of the state that it repeats, so it may be another magnetic state's. r²SCAN gave the host's atoms at the faces moments of up to 0.5 μB, though the crystal isn't a magnet. It tends to overstate metals' magnetism.", "r2SCAN": 6.32, "PBEsol": 6.79, "RPBE": 5.43, "r2SCAN+rVV10": 7.14}, {"member": "(1 0 -1 1)", "r2SCAN": 6.33, "PBEsol": 6.73, "RPBE": 5.39, "r2SCAN+rVV10": 7.14}, {"member": "(0 1 -1 2)", "r2SCAN": 6.67, "PBEsol": 7.14, "RPBE": 5.69, "r2SCAN+rVV10": 7.52}, {"member": "(1 1 -2 0)", "note": "From either of two starts, a single point for PBEsol's value kept under half the moments of the state that it repeats, so it may be another magnetic state's. From either of two starts, a single point for RPBE's value kept under half the moments of the state that it repeats, so it may be another magnetic state's. r²SCAN gave the host's atoms at the faces moments of up to 1.1 μB, though the crystal isn't a magnet. It tends to overstate metals' magnetism.", "r2SCAN": 7.13, "PBEsol": 7.77, "RPBE": 6.25, "r2SCAN+rVV10": 7.96}, {"member": "(1 1 -2 2)", "r2SCAN": 6.83, "PBEsol": 7.28, "RPBE": 5.83, "r2SCAN+rVV10": 7.65}, {"member": "(1 0 -1 4)", "note": "A trial of moments didn't converge, so a lower magnetic state may have been missed. From either of two starts, a single point for PBEsol's value kept under half the moments of the state that it repeats, so it may be another magnetic state's. From either of two starts, a single point for RPBE's value kept under half the moments of the state that it repeats, so it may be another magnetic state's. r²SCAN gave the host's atoms at the faces moments of up to 0.82 μB, though the crystal isn't a magnet. It tends to overstate metals' magnetism.", "r2SCAN": 6.56, "PBEsol": 7.03, "RPBE": 5.59, "r2SCAN+rVV10": 7.39}], "agreement": {"margin": 0.03, "all methods": {"on_each_member's_sign": {"agree": 7, "disagree": 0}, "on_each_pair's_order": {"agree": 20, "disagree": 0, "too_close_to_tell": 1}}, "PBEsol against r2SCAN": {"on_each_member's_sign": {"agree": 7, "disagree": 0}, "on_each_pair's_order": {"agree": 20, "disagree": 0, "too_close_to_tell": 1}, "mean_difference": 0.47, "mean_absolute_difference_as_percent_of_the_mean_size": 7.2, "mean_absolute_difference_in_changes_between_members_as_percent_of_their_mean_size": 16.1}, "RPBE against r2SCAN": {"on_each_member's_sign": {"agree": 7, "disagree": 0}, "on_each_pair's_order": {"agree": 20, "disagree": 0, "too_close_to_tell": 1}, "mean_difference": -0.931, "mean_absolute_difference_as_percent_of_the_mean_size": 14.3, "mean_absolute_difference_in_changes_between_members_as_percent_of_their_mean_size": 12.4}, "r2SCAN+rVV10 against r2SCAN": {"on_each_member's_sign": {"agree": 7, "disagree": 0}, "on_each_pair's_order": {"agree": 20, "disagree": 0, "too_close_to_tell": 1}, "mean_difference": 0.823, "mean_absolute_difference_as_percent_of_the_mean_size": 12.6, "mean_absolute_difference_in_changes_between_members_as_percent_of_their_mean_size": 3.5}}}, {"quantity": "the rigid work of separation, in J/m²", "methods_and_checks": ["The work of separation is the energy to part the crystal at a cut, per unit area, and so is the sum of the two new faces' energies. The rigid one moves the two sides apart with no atom relaxed, and the traction is its slope with the opening. r²SCAN relaxed a member in VASP 6.6.1 (a patched build), and any other functional is a single point on its structures, strained to its own lattice but for HSE06 and r²SCAN+rVV10. The main method missed its check against published measurements, most of them taken from abstracts or at second hand: Griffith's toughness was off by 64% (1.3 MPa√m) at the median of 12 measured planes of metallic crystals, and too low in 9, as plastic flow adds to the real one, and the order was right in 60% of the pairs whose measurements differ by over 30%. The plane of lowest toughness was one that is seen to cleave most readily in 36 of 47 crystals."], "members": [{"member": "(0 0 0 1)", "r2SCAN": 5.88, "PBEsol": 6.25, "RPBE": 4.99, "r2SCAN+rVV10": 6.7}, {"member": "(1 0 -1 0)", "note": "From either of two starts, a single point for PBEsol's value kept under half the moments of the state that it repeats, so it may be another magnetic state's. From either of two starts, a single point for RPBE's value kept under half the moments of the state that it repeats, so it may be another magnetic state's. r²SCAN gave the host's atoms at the faces moments of up to 0.5 μB, though the crystal isn't a magnet. It tends to overstate metals' magnetism.", "r2SCAN": 6.51, "PBEsol": 6.96, "RPBE": 5.59, "r2SCAN+rVV10": 7.34}, {"member": "(1 0 -1 1)", "r2SCAN": 6.58, "PBEsol": 6.96, "RPBE": 5.6, "r2SCAN+rVV10": 7.4}, {"member": "(0 1 -1 2)", "r2SCAN": 7.02, "PBEsol": 7.49, "RPBE": 5.98, "r2SCAN+rVV10": 7.89}, {"member": "(1 1 -2 0)", "note": "From either of two starts, a single point for PBEsol's value kept under half the moments of the state that it repeats, so it may be another magnetic state's. From either of two starts, a single point for RPBE's value kept under half the moments of the state that it repeats, so it may be another magnetic state's. r²SCAN gave the host's atoms at the faces moments of up to 1.1 μB, though the crystal isn't a magnet. It tends to overstate metals' magnetism.", "r2SCAN": 7.31, "PBEsol": 7.94, "RPBE": 6.4, "r2SCAN+rVV10": 8.15}, {"member": "(1 1 -2 2)", "r2SCAN": 7.15, "PBEsol": 7.6, "RPBE": 6.1, "r2SCAN+rVV10": 8.0}, {"member": "(1 0 -1 4)", "note": "A trial of moments didn't converge, so a lower magnetic state may have been missed. From either of two starts, a single point for PBEsol's value kept under half the moments of the state that it repeats, so it may be another magnetic state's. From either of two starts, a single point for RPBE's value kept under half the moments of the state that it repeats, so it may be another magnetic state's. r²SCAN gave the host's atoms at the faces moments of up to 0.82 μB, though the crystal isn't a magnet. It tends to overstate metals' magnetism.", "r2SCAN": 6.94, "PBEsol": 7.41, "RPBE": 5.93, "r2SCAN+rVV10": 7.8}], "agreement": {"margin": 0.03, "all methods": {"on_each_member's_sign": {"agree": 7, "disagree": 0}, "on_each_pair's_order": {"agree": 20, "disagree": 0, "too_close_to_tell": 1}}, "PBEsol against r2SCAN": {"on_each_member's_sign": {"agree": 7, "disagree": 0}, "on_each_pair's_order": {"agree": 20, "disagree": 0, "too_close_to_tell": 1}, "mean_difference": 0.46, "mean_absolute_difference_as_percent_of_the_mean_size": 6.8, "mean_absolute_difference_in_changes_between_members_as_percent_of_their_mean_size": 16.3}, "RPBE against r2SCAN": {"on_each_member's_sign": {"agree": 7, "disagree": 0}, "on_each_pair's_order": {"agree": 20, "disagree": 0, "too_close_to_tell": 1}, "mean_difference": -0.971, "mean_absolute_difference_as_percent_of_the_mean_size": 14.3, "mean_absolute_difference_in_changes_between_members_as_percent_of_their_mean_size": 13.8}, "r2SCAN+rVV10 against r2SCAN": {"on_each_member's_sign": {"agree": 7, "disagree": 0}, "on_each_pair's_order": {"agree": 21, "disagree": 0}, "mean_difference": 0.841, "mean_absolute_difference_as_percent_of_the_mean_size": 12.4, "mean_absolute_difference_in_changes_between_members_as_percent_of_their_mean_size": 4.2}}}, {"quantity": "the peak of the rigid traction, in GPa", "methods_and_checks": ["The work of separation is the energy to part the crystal at a cut, per unit area, and so is the sum of the two new faces' energies. The rigid one moves the two sides apart with no atom relaxed, and the traction is its slope with the opening. r²SCAN relaxed a member in VASP 6.6.1 (a patched build), and any other functional is a single point on its structures, strained to its own lattice but for HSE06 and r²SCAN+rVV10. The main method missed its check against published measurements, most of them taken from abstracts or at second hand: Griffith's toughness was off by 64% (1.3 MPa√m) at the median of 12 measured planes of metallic crystals, and too low in 9, as plastic flow adds to the real one, and the order was right in 60% of the pairs whose measurements differ by over 30%. The plane of lowest toughness was one that is seen to cleave most readily in 36 of 47 crystals."], "members": [{"member": "(0 0 0 1)", "r2SCAN": 39.7, "PBEsol": 42.3, "RPBE": 34.9, "r2SCAN+rVV10": 42.1}, {"member": "(1 0 -1 0)", "note": "From either of two starts, a single point for PBEsol's value kept under half the moments of the state that it repeats, so it may be another magnetic state's. From either of two starts, a single point for RPBE's value kept under half the moments of the state that it repeats, so it may be another magnetic state's. r²SCAN gave the host's atoms at the faces moments of up to 0.5 μB, though the crystal isn't a magnet. It tends to overstate metals' magnetism.", "r2SCAN": 44.2, "PBEsol": 47.1, "RPBE": 39.1, "r2SCAN+rVV10": 46.7}, {"member": "(1 0 -1 1)", "r2SCAN": 45.8, "PBEsol": 48.4, "RPBE": 40.3, "r2SCAN+rVV10": 48.3}, {"member": "(0 1 -1 2)", "r2SCAN": 43.0, "PBEsol": 45.6, "RPBE": 37.9, "r2SCAN+rVV10": 45.4}, {"member": "(1 1 -2 0)", "note": "From either of two starts, a single point for PBEsol's value kept under half the moments of the state that it repeats, so it may be another magnetic state's. From either of two starts, a single point for RPBE's value kept under half the moments of the state that it repeats, so it may be another magnetic state's. r²SCAN gave the host's atoms at the faces moments of up to 1.1 μB, though the crystal isn't a magnet. It tends to overstate metals' magnetism.", "r2SCAN": 45.2, "PBEsol": 47.7, "RPBE": 39.7, "r2SCAN+rVV10": 47.6}, {"member": "(1 1 -2 2)", "r2SCAN": 44.1, "PBEsol": 46.8, "RPBE": 38.9, "r2SCAN+rVV10": 46.5}, {"member": "(1 0 -1 4)", "note": "A trial of moments didn't converge, so a lower magnetic state may have been missed. From either of two starts, a single point for PBEsol's value kept under half the moments of the state that it repeats, so it may be another magnetic state's. From either of two starts, a single point for RPBE's value kept under half the moments of the state that it repeats, so it may be another magnetic state's. r²SCAN gave the host's atoms at the faces moments of up to 0.82 μB, though the crystal isn't a magnet. It tends to overstate metals' magnetism.", "r2SCAN": 41.2, "PBEsol": 43.7, "RPBE": 36.2, "r2SCAN+rVV10": 43.6}], "agreement": {"margin": 0.3, "all methods": {"on_each_member's_sign": {"agree": 7, "disagree": 0}, "on_each_pair's_order": {"agree": 20, "disagree": 0, "too_close_to_tell": 1}}, "PBEsol against r2SCAN": {"on_each_member's_sign": {"agree": 7, "disagree": 0}, "on_each_pair's_order": {"agree": 20, "disagree": 0, "too_close_to_tell": 1}, "mean_difference": 2.63, "mean_absolute_difference_as_percent_of_the_mean_size": 6.1, "mean_absolute_difference_in_changes_between_members_as_percent_of_their_mean_size": 5.8}, "RPBE against r2SCAN": {"on_each_member's_sign": {"agree": 7, "disagree": 0}, "on_each_pair's_order": {"agree": 20, "disagree": 0, "too_close_to_tell": 1}, "mean_difference": -5.17, "mean_absolute_difference_as_percent_of_the_mean_size": 11.9, "mean_absolute_difference_in_changes_between_members_as_percent_of_their_mean_size": 11.6}, "r2SCAN+rVV10 against r2SCAN": {"on_each_member's_sign": {"agree": 7, "disagree": 0}, "on_each_pair's_order": {"agree": 20, "disagree": 0, "too_close_to_tell": 1}, "mean_difference": 2.43, "mean_absolute_difference_as_percent_of_the_mean_size": 5.6, "mean_absolute_difference_in_changes_between_members_as_percent_of_their_mean_size": 1.8}}}, {"quantity": "Griffith's toughness at its least, in MPa√m", "methods_and_checks": ["The work of separation is the energy to part the crystal at a cut, per unit area, and so is the sum of the two new faces' energies. The rigid one moves the two sides apart with no atom relaxed, and the traction is its slope with the opening. r²SCAN relaxed a member in VASP 6.6.1 (a patched build), and any other functional is a single point on its structures, strained to its own lattice but for HSE06 and r²SCAN+rVV10. The main method missed its check against published measurements, most of them taken from abstracts or at second hand: Griffith's toughness was off by 64% (1.3 MPa√m) at the median of 12 measured planes of metallic crystals, and too low in 9, as plastic flow adds to the real one, and the order was right in 60% of the pairs whose measurements differ by over 30%. The plane of lowest toughness was one that is seen to cleave most readily in 36 of 47 crystals."], "members": [{"member": "(0 0 0 1)", "r2SCAN": 1.82}, {"member": "(1 0 -1 0)", "note": "From either of two starts, a single point for PBEsol's value kept under half the moments of the state that it repeats, so it may be another magnetic state's. From either of two starts, a single point for RPBE's value kept under half the moments of the state that it repeats, so it may be another magnetic state's. r²SCAN gave the host's atoms at the faces moments of up to 0.5 μB, though the crystal isn't a magnet. It tends to overstate metals' magnetism.", "r2SCAN": 1.84}, {"member": "(1 0 -1 1)", "r2SCAN": 1.84}, {"member": "(0 1 -1 2)", "r2SCAN": 1.91}, {"member": "(1 1 -2 0)", "note": "From either of two starts, a single point for PBEsol's value kept under half the moments of the state that it repeats, so it may be another magnetic state's. From either of two starts, a single point for RPBE's value kept under half the moments of the state that it repeats, so it may be another magnetic state's. r²SCAN gave the host's atoms at the faces moments of up to 1.1 μB, though the crystal isn't a magnet. It tends to overstate metals' magnetism.", "r2SCAN": 1.96}, {"member": "(1 1 -2 2)", "r2SCAN": 1.91}, {"member": "(1 0 -1 4)", "note": "A trial of moments didn't converge, so a lower magnetic state may have been missed. From either of two starts, a single point for PBEsol's value kept under half the moments of the state that it repeats, so it may be another magnetic state's. From either of two starts, a single point for RPBE's value kept under half the moments of the state that it repeats, so it may be another magnetic state's. r²SCAN gave the host's atoms at the faces moments of up to 0.82 μB, though the crystal isn't a magnet. It tends to overstate metals' magnetism.", "r2SCAN": 1.92}]}]}